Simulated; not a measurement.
{"material": "amorphous Co₆₆Fe₂₂B₁₂", "nominal_atomic_percent": {"B": 12.0, "Co": 66.0, "Fe": 22.0}, "how_its_cells_were_made": "The learned potential PET-OMat-S 1.0 cooled 4 melts of about 100 atoms (starting temperature 2700 to 2900 K) at 74 to 81 K/ps, with its pressure corrected to DFT's, to 45% of their starting temperature, and then to 300 K in a few ps. VASP, in r²SCAN at one k-point, with collinear spin from a ferromagnetic start, then relaxed each glass's atoms and volume at 0 K. So fast a quench leaves more disorder than a real glass has, and the composition may really crystallise or unmix.", "cell": "Number 3 of 4. One cell's values scatter about the glass's.", "atoms_in_the_cell": {"B": 12, "Co": 66, "Fe": 22}, "structure": {"method": "A learned potential's quench, relaxed in r²SCAN by VASP.", "cubic_cell_side_angstrom": 10.179, "positions_angstrom": {"B": [[9.42, 4.63, 1.07], [6.91, 9.5, 1.73], [7.95, 1.81, 9.89], [0.62, 0.67, 1.15], [3.17, 5.7, 2.12], [4.51, 7.86, 7.33], [6.05, 2.82, 7.61], [7.66, 8.04, 8.7], [1.04, 3.3, 5.93], [7.39, 0.42, 6.87], [8.49, 2.45, 3.97], [0.77, 8.84, 7.87]], "Co": [[2.25, 5.46, 3.89], [9.7, 1.2, 3.07], [7.4, 5.03, 1.41], [6.46, 3.2, 9.59], [5.86, 6.32, 7.69], [1.96, 0.53, 8.77], [1.92, 7.34, 2.34], [8.8, 3.74, 9.57], [5.02, 2.44, 4.17], [4.61, 2.19, 6.4], [0.17, 3.11, 7.76], [0.73, 5.28, 5.53], [4.9, 9.17, 1.73], [3.34, 0.87, 4.86], [10.14, 7.5, 6.14], [7.01, 1.1, 3.22], [3.0, 5.0, 0.12], [5.83, 2.97, 2.06], [6.47, 6.01, 3.56], [1.21, 5.07, 1.82], [4.27, 3.06, 0.46], [4.22, 1.09, 2.37], [8.0, 8.18, 5.08], [8.64, 0.41, 1.11], [6.13, 8.63, 3.62], [9.66, 5.34, 7.49], [2.37, 9.42, 1.0], [7.06, 3.83, 3.86], [6.39, 8.82, 7.11], [9.17, 3.36, 5.66], [1.6, 6.84, 7.54], [9.26, 4.68, 3.13], [8.14, 2.08, 7.85], [9.7, 7.45, 8.76], [6.18, 7.23, 1.38], [2.45, 1.61, 0.67], [5.88, 6.99, 5.48], [6.02, 0.89, 8.32], [3.86, 7.25, 0.75], [5.74, 4.39, 5.9], [1.55, 7.23, 10.18], [1.8, 1.0, 2.87], [8.87, 9.15, 7.1], [2.32, 1.96, 6.98], [0.87, 3.33, 3.82], [1.97, 3.13, 9.28], [7.95, 6.9, 7.1], [6.28, 1.04, 0.72], [5.01, 5.11, 1.76], [4.49, 4.22, 8.0], [8.17, 7.13, 2.73], [0.07, 0.74, 7.34], [2.12, 7.52, 4.97], [3.63, 6.43, 8.59], [8.41, 9.33, 3.16], [4.22, 7.09, 3.36], [4.01, 2.01, 8.67], [2.96, 3.57, 5.29], [10.03, 1.62, 9.63], [8.14, 8.3, 0.52], [4.24, 8.58, 5.43], [0.23, 9.4, 9.82], [1.93, 9.48, 6.36], [6.98, 2.27, 5.7], [0.32, 9.3, 4.5], [9.73, 6.64, 1.16]], "Fe": [[3.69, 6.07, 6.09], [0.23, 8.95, 2.02], [4.48, 4.75, 3.97], [4.1, 10.09, 7.27], [5.81, 0.24, 5.24], [8.2, 2.78, 1.64], [0.57, 5.11, 9.56], [8.35, 5.65, 5.18], [2.85, 8.6, 8.75], [2.14, 4.53, 7.43], [0.5, 2.85, 1.41], [8.02, 10.07, 9.02], [0.04, 6.89, 3.77], [2.97, 3.32, 2.52], [7.94, 6.02, 9.5], [7.47, 4.38, 7.5], [4.24, 0.14, 9.99], [8.67, 0.64, 5.21], [0.96, 1.33, 5.16], [5.52, 5.46, 9.79], [5.53, 8.31, 9.35], [2.99, 9.21, 3.42]]}}, "density": {"method": "The volume that VASP's r²SCAN gave after the learned potential's quench.", "known_error": "Against 31 measured amorphous metals it was 3% high on average, and its root-mean-square error in a change was 9%.", "g_per_cm3": 8.26}}